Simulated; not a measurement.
{"formula": "C7H4N2O2", "space_group": "P2_12_12_1", "property": "Bader charges", "method": {"name": "r²SCAN+rVV10, with Bader's analysis of the density", "program": "our DFT code", "known_error": "In our tests on over 100 crystals, our DFT code's and VASP's mean charges of an element differed by 0.01 e in the median, and by about 0.3 e at most, in perchlorates, where our DFT code's match a calculation with all the electrons."}, "notes": ["Sites are numbered by element in the order of the structure's list, and are given only where an element's atoms differ by 0.05 e or more.", "A Bader charge is not an oxidation state: in a salt it's usually smaller, and in an alloy it also counts how the atoms share the space.", "Our own script averages the atoms' charges, and gives any maximum of the density on a bond between two like atoms of a non-metal or metalloid to those atoms.", "The remaining notes are on the crystal's structure and ground state.", "In a crystal of molecules, the gap in r²SCAN+rVV10 was typically 35 to 45% narrower than by G₀W₀ in our tests."], "values": {"mean_charges_e": {"C": 0.24, "H": 0.13, "O": -0.49, "N": -0.61}, "charges_of_unlike_sites_e": {"C1": 0.03, "C2": 0.94, "C3": 0.02, "C4": 0.42, "C5": 0.02, "C6": 0.04, "C7": 0.23, "N1": 0.38, "N2": -1.6}, "mean_basin_volumes_Å3": {"C": 11.4, "H": 5.7, "O": 15.4, "N": 11.9}}, "structure": {"cell": {"a": 4.993, "b": 5.971, "c": 21.199}, "sites": [["C", "4a", 0.0241, 0.2471, 0.0991], ["C", "4a", 0.0219, 0.3542, 0.7919], ["C", "4a", 0.0195, 0.0561, 0.3261], ["C", "4a", 0.0975, 0.8459, 0.3485], ["C", "4a", 0.1837, 0.6696, 0.1432], ["C", "4a", 0.227, 0.3611, 0.0684], ["C", "4a", 0.1974, 0.4298, 0.5909], ["H", "4a", 0.0423, 0.5849, 0.4174], ["H", "4a", 0.1202, 0.1262, 0.2853], ["H", "4a", 0.1749, 0.7116, 0.5278], ["H", "4a", 0.2524, 0.8314, 0.1596], ["O", "4a", 0.0702, 0.6197, 0.9236], ["O", "4a", 0.137, 0.907, 0.9838], ["N", "4a", -0.0181, 0.3103, 0.5589], ["N", "4a", 0.1999, 0.2661, 0.8178]], "relaxed_in": "r²SCAN+rVV10", "starting_structure": "a measured one from the Crystallography Open Database"}, "ground_state": {"method": "r²SCAN+rVV10", "program": "our DFT code", "energy_above_hull_meV_per_atom": 547, "magnetic_order": "none"}, "run_times": {"this_property": ["Our DFT code, r²SCAN+rVV10 single point with Bader charges (60 atoms, 60 k-points): 70 s on 16 vCPUs (Intel Xeon)."]}}